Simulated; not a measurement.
{"material": "amorphous Sn₆₅Ga₂₃Al₁₂ oxide", "family": "amorphous oxide semiconductors", "design": {"base": "Sn", "second": "Al", "second_percent": 12, "third": "Ga", "third_percent": 23, "fourth": null, "fourth_percent": 0}, "nominal_atomic_percent": {"Al": 4.25, "Ga": 8.14, "O": 64.6, "Sn": 23.01}, "method": "The learned potential PET-MAD-S 1.6 cooled 6 melts of about 99 atoms (starting temperature 3300 to 4000 K) at 73 to 87 K/ps, with its pressure corrected to DFT's, to 45% of their starting temperature, and then to 300 K in a few ps. r²SCAN+rVV10 then relaxed each glass's atoms and volume at 0 K. Springs kept the hot anions from pairing. So fast a quench leaves more disorder than a real glass has, and the composition may really crystallise or unmix. VASP then calculated the cells in r²SCAN+rVV10 at one k-point, without spin. A cell counts as relaxed if no force is over 0.15 eV/Å. A learned potential proposes how the ions follow a strain or a field, and directions in which it slides are pinned. That can leave one cell's modulus a fifth too high. The moduli are Voigt's averages, an upper bound. Neighbours are counted within 1.32 times the cation's usual distance to its three nearest anions, and their means are over the cations. The mean bond length averages each kind of bond's median. The formation energy is from the elements' crystals and molecules, whose runs had their own cutoff and k-meshes, with no correction. The electrons' responses are plain r²SCAN's. ε∞ is from our DFT code, by perturbation theory on a 3×3×3 mesh, with the cells as VASP had relaxed them. The ions' part of κ is VASP's, with Born charges from a finite field at one k-point. The spectrum is VASP's, of independent electrons on a 3×3×3 mesh, with the empty bands raised by HSE06's shift. Tauc's line is fitted where α is 30,000 to 200,000 per cm, and no gap is given where it ends well below the cells' lowest transitions. The index is at 633 nm, from our DFT code's ε∞, with that spectrum's dispersion.", "check_against_measurements": {"summary": "Against measurements on dense films and bulk glasses of oxides and oxynitrides, this method's mean error, and its root-mean-square error in a change, were: density 1% low and 5% (45 cases); Young's modulus 18% low and 21% (29 cases); index 1% high and 3% (34 cases); dielectric constant κ 3% low and 37% (76 cases); Tauc gap 13% low and 23% (31 cases, and 1 with no value). Over amorphous materials of all sorts, they were 1% high and 2% for 50 bond lengths, and 1% high and 13% for 53 coordination numbers. No formation energy or thermal conductivity was compared. Those cases had ε∞ from VASP's finite field at one k-point, so the index and κ with our DFT code's ε∞ haven't been compared with measurements.", "properties": {"density": {"bar": "met", "least_change_taken_as_resolved": "12%"}, "Young's modulus": {"bar": "missed, with an error in a change of 21% (23% among films), against a bar of 11% and 64% for predicting no change", "least_change_taken_as_resolved": "26%"}, "refractive index": {"bar": "missed, with an error in a change of 4.1% among films, against a bar of 3.5% and 19% for predicting no change", "least_change_taken_as_resolved": "7%"}, "dielectric constant κ": {"bar": "missed, with an error in a change of 37% (45% among films), against a bar of 15% and 90% for predicting no change", "least_change_taken_as_resolved": "57%"}, "mean bond length": {"bar": "missed, with an error in a change of 2.7% among films, against a bar of 2% and 22% for predicting no change", "least_change_taken_as_resolved": "4%"}, "mean coordination number": {"bar": "missed, with an error in a change of 13% (15% among films), against a bar of 10% and 69% for predicting no change", "least_change_taken_as_resolved": "17%"}}}, "density_g_per_cm3": {"mean": 5.98, "standard_error": 0.056, "cells": 6}, "youngs_modulus_gpa": {"mean": 134.689, "standard_error": 5.549, "cells": 5}, "refractive_index": {"mean": 2.038, "standard_error": 0.016, "cells": 4}, "static_dielectric_constant": {"mean": 12.914, "standard_error": 0.574, "cells": 4}, "mean_coordination": {"mean": 5.502, "standard_error": 0.038, "cells": 6}, "mean_bond_length_angstrom": {"mean": 2.011, "standard_error": 0.003, "cells": 6}, "formation_energy_ev_per_atom": {"mean": -1.933, "standard_error": 0.006, "cells": 6}, "reuss_lower_bound_on_youngs_modulus_gpa": 126.093, "neighbours": {"Al": {"O": {"number": 4.92, "median_distance_angstrom": 1.829}}, "Ga": {"O": {"number": 4.898, "median_distance_angstrom": 1.918}}, "O": {"Al": {"number": 0.319, "median_distance_angstrom": 1.829}, "Ga": {"number": 0.623, "median_distance_angstrom": 1.918}, "Sn": {"number": 2.073, "median_distance_angstrom": 2.067}}, "Sn": {"O": {"number": 5.825, "median_distance_angstrom": 2.067}}}, "notes_on_the_results": {"remarks": ["Cell 2 gave no elastic constants. They came out unstable, which this method's noise can cause.", "HSE06's highest filled and lowest empty levels at Γ, which may be a defect's, lie 2.85, 2.76, 2.28, 2.56 eV apart in the cells. It puts the six levels on each side of the gap 1.15 eV further apart, on average, than r²SCAN does.", "No Tauc gap is given, since the fitted line ends below the cells' lowest transitions.", "The cells' own indices are 2.035, 1.995, 2.069, 2.052, and those cells' mean density is 5.969 g/cm³."]}, "run_times": ["r²SCAN response to a field in our DFT code, 4 runs (96 to 99 atoms): 25 to 32 s each on one H100."]}